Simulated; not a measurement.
{"formula": "LaSi2", "space_group": "I4_1/amd", "property": "relaxed structure and ground state", "method": {"name": "revPBE+D3", "program": "dft", "in_general": "The crystal is relaxed with density functional theory in a plane-wave PAW code, using revPBE+D3, with spin. That is revPBE, a GGA functional, with the D3(BJ) correction for dispersion forces. DFT starts from a learned potential's guess (PET-MAD or PET-OMat) where that lies near the starting structure, and from the starting structure too where the guess goes far. A few collinear magnetic orders are tried wherever a moment survives, and the relaxation keeps the starting symmetry unless such an order lowers it. All this is at 0 K, for perfectly ordered crystals, without zero-point energy, spin–orbit coupling or a Hubbard U."}, "values": {"volume_Å3_per_atom": 20.51, "density_g_per_cm3": 5.26, "formation_energy_eV_per_atom": -0.759, "band_gap_eV": 0.0, "magnetic_order": "none"}, "structure": {"origin_choice": 2, "cell": {"a": 4.231, "c": 13.746}, "sites": [["La", "4a", 0, 0.75, 0.125], ["Si", "8e", 0, 0.25, 0.2903]], "relaxed_in": "revPBE+D3", "starting_structure": "a calculated one from the Materials Project", "before_relaxation": {"space_group": "I4_1/amd", "origin_choice": 2, "cell": {"a": 4.388, "c": 13.61}, "sites": [["La", "4a", 0, 0.75, 0.125], ["Si", "8e", 0, 0.25, 0.2892]]}}, "notes_on_the_results": {"notes": ["Relaxed LaSi₂: space group I4_1/amd, 6 atoms in the primitive cell, 20.51 Å³ per atom, 5.26 g/cm³", "Neighbours: La has 12 Si (4 at 3.10 and 8 at 3.21 Å) and 4 La at 4.04 Å. Si has 3 Si (1 at 2.33 and 2 at 2.39 Å) and 6 La (2 at 3.10 and 4 at 3.21 Å).", "Formation energy: −0.759 eV per atom, from double hcp La (space group P6_3/mmc) and Si (space group Fd-3m).", "Magnetism: no moments. No lower state came from starting with parallel or opposed spins.", "Band gap (revPBE+D3): none, so it is a metal. The density of states at the Fermi level, averaged over about 0.1 eV, is 0.55 per eV per atom."]}, "run_times": {"this_calculation": ["revPBE+D3 single point, 11 runs: from 3 s (6 atoms, 288 k-points, light settings) to 20 s (12 atoms, 144 k-points, spin-polarised, light settings) on 4 vCPUs, summing to 78 s.", "revPBE+D3 relaxation, 2 runs (6 atoms): 15 s (288 k-points, 5 steps) and 23 s (800 k-points, 4 steps) on 4 vCPUs (Intel Xeon).", "revPBE+D3 single point with band energies (6 atoms, 400 k-points, bands at 172 k-points): 17 s on 4 vCPUs (Intel Xeon).", "s-dftd3, D3 dispersion energies at several volumes (6 atoms): 1 s on 4 vCPUs (AMD EPYC).", "Together these used 8.9 vCPU-minutes."]}}